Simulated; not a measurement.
{"formula": "Ra2Cu2O3", "space_group": "C2/m", "property": "Bader charges", "method": {"name": "r²SCAN, with Bader's analysis of the density", "program": "our DFT code", "known_error": "In our tests on over 100 crystals, our DFT code's and VASP's mean charges of an element differed by 0.01 e in the median, and by about 0.3 e at most, in perchlorates, where our DFT code's match a calculation with all the electrons."}, "notes": ["A Bader charge is not an oxidation state: in a salt it's usually smaller, and in an alloy it also counts how the atoms share the space.", "Our own script averages the atoms' charges, and gives any maximum of the density on a bond between two like atoms of a non-metal or metalloid to those atoms.", "The values leave out spin–orbit coupling.", "The remaining notes are on the crystal's structure and ground state.", "Nearly all the compounds of Ra from which the hull is built are copies of like elements' compounds, so a missing competing phase is likelier than usual.", "r²SCAN binds monovalent Cu in oxides too weakly against divalent Cu and the metal, by about 0.1 eV for each Cu atom in our test against measurement. So it makes Cu₂O unstable against CuO and Cu, though the real one is stable.", "r²SCAN puts Cu's and Ag's filled d levels too high, so such a compound's gap is typically 0.8 to 1.5 eV too narrow, and can close."], "structure": {"cell": {"a": 13.588, "b": 4.211, "c": 5.659, "beta": 101.41}, "sites": [["Ra", "4i", 0.3664, 0, 0.7078], ["Cu", "4i", 0.0839, 0, 0.7887], ["O", "2a", 0, 0, 0], ["O", "4i", 0.1693, 0, 0.5922]], "relaxed_in": "r²SCAN", "starting_structure": "a guess, made by putting other elements into another crystal's structure, with its cell estimated from like compounds, by learned potentials and a fit to DFT's volumes"}, "values": {"mean_charges_e": {"Ra": 1.55, "Cu": 0.44, "O": -1.33}, "mean_basin_volumes_Å3": {"Ra": 31.7, "Cu": 22.5, "O": 16.8}}, "ground_state": {"method": "r²SCAN", "program": "our DFT code", "energy_above_hull_meV_per_atom": 3, "magnetic_order": "none"}, "run_times": {"this_property": ["Our DFT code, r²SCAN single point with Bader charges (7 atoms, 270 k-points): 53 s on 4 vCPUs (Intel Xeon)."]}}